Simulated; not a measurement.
{"formula": "TbAu2Si2", "space_group": "I4/mmm", "property": "optical response and colour of a metal", "method": {"name": "r²SCAN", "program": "our DFT code", "known_error": "In our tests on 21 metals, its reflectance near 633 nm missed the measured one by 4 percentage points in the median, but by 19 to 28 in copper, TiN and AuAl₂, and in an earlier test by 38 in VN."}, "notes": ["The spectrum is that of independent particles, without local fields or spin–orbit coupling. The free electrons' damping isn't calculated, but taken as 0.1 eV. The transitions between bands are smeared by 0.1 eV, and their lifetimes, which would smooth peaks and dips, are left out.", "A reflectance is a flat surface's at normal incidence, and the colour is that of its mirror reflection in daylight. They and ε are means over polarisations. The film is free-standing and has that mean ε, and the sunlight is AM1.5G. The sphere is far smaller than the wavelength, and a value for a range is a mean over photon energy. The dip is the lowest clear local minimum from 390 to 750 nm, and its place is only rough.", "r²SCAN puts the filled d bands of Au too high, so any transitions from them begin too low, in a true metal by some tenths of an eV. The 4f electrons of Tb are held in the core, so every transition from or to them is missing.", "The lowest plasmon is taken as the first energy at which ε₁ rises through zero with an ε₂ under 2, or under 5 if that zero is sharp. The strongest peak of energy loss can lie far higher. Over 8 eV ε₁ often grazes zero, so the plasmon can be many eV wide, and another zero could have counted. Its energy hasn't been tested against measurement.", "The remaining notes are on the crystal's structure and ground state.", "Tb is calculated as trivalent, with its 4f electrons held in the core, so their moment and levels are left out. Its PAW file is pslibrary's, regenerated with an added f projector that was set by agreement with VASP.", "The ground state's values with spin–orbit coupling are our DFT code's without it, plus the changes that VASP finds in r²SCAN, since our DFT code can't add it with our PAW files that hold 4f electrons in the core."], "structure": {"cell": {"a": 4.248, "c": 10.176}, "sites": [["Tb", "2a", 0, 0, 0], ["Au", "4d", 0, 0.5, 0.25], ["Si", "4e", 0, 0, 0.3874]], "relaxed_in": "r²SCAN", "starting_structure": "a calculated one from the Materials Project"}, "values": {"unscreened_plasma_energy_of_free_electrons_eV": 5.08, "polarisation_of_plasmon_and_onset": "none, as they are those of the mean ε", "lowest_plasmon_eV": 15.4, "interband_onset_eV": 0.3, "reflectance_percent": {"450 nm": 50, "550 nm": 49, "633 nm": 47, "650 nm": 48}, "permittivity_at_633_nm": {"ε1": 4.5, "ε2": 16}, "dip_in_reflectance": {"wavelength_nm": 630, "reflectance_percent": 47}, "interband_ε2": {"0.5 eV": 5.5, "0.75 eV": 25, "1 eV": 28, "1.25 eV": 26, "1.5 eV": 22, "2 eV": 16, "3 eV": 18, "5 eV": 7.1}, "colour_CIELAB": {"L*": 76, "a*": -1, "b*": -1, "C*": 1}, "sunlight_absorbed_by_an_opaque_piece_percent": 45, "daylight_through_a_10_nm_film_percent": 25, "width_of_hyperbolic_range_eV": 0.0, "absorption_of_a_small_sphere_in_water_um2_per_um3": {"400 to 700 nm": 13, "700 to 1350 nm": 6.1}, "mean_interband_ε2_from_800_to_2500_nm": 23}, "ground_state": {"method": "r²SCAN", "program": "our DFT code", "energy_above_hull_meV_per_atom": 1, "magnetic_order_without_4f_moments": "none"}, "notes_on_the_results": {"notes": ["The mean ε₁ first rises through zero at 1.70 eV, but with an ε₂ of 17 that is too damped to count as a plasmon. The lowest zero that is sharp, or has little loss, is the plasmon at 15.40 eV.", "Up to 8 eV, the mean ε₂ of the transitions between bands has a local peak of 28 at 1.0 eV. It first reaches 1 at 0.30 eV. A clear window, in which it stays under 1 just above the plasmon, is looked for only where the plasmon lies under 5 eV.", "At 633 nm, by axis, ε is 7.0 + 16i across c and −0.68 + 16i along c. Depending on the polarisation, it reflects 46% across c and 51% along c, a contrast of 6 points by the unrounded values.", "The absorption of a small sphere of it in water has no strong, clear peak between 0.5 and 5 eV, but rises to 72 μm² per μm³ by 5 eV. The sphere's plasmon needs ε₁ near −3.5 and a small ε₂.", "From 1.59 eV to 2.01 eV, ε₁ is negative for one polarisation and positive for another, and that is the widest of several such stretches. But to count as hyperbolic it has to be larger in size than ε₂ in both, and no such range is 0.05 eV wide. Within that stretch it comes nearest at 1.75 eV, where ε is 3.9 + 16i across c and −4.7 + 18i along c."]}, "run_times": {"this_property": ["Our DFT code, r²SCAN single point with independent-particle optics (5 atoms, 600 k-points, 33 empty bands): 2.9 min on 4 vCPUs (AMD EPYC)."]}}